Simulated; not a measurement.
{"formula": "Ti2Pd8P", "space_group": "Immm", "property": "Bader charges", "method": {"name": "r²SCAN, with Bader's analysis of the density", "program": "our DFT code", "known_error": "In our tests on over 100 crystals, our DFT code's and VASP's mean charges of an element differed by 0.01 e in the median, and by about 0.3 e at most, in perchlorates, where our DFT code's match a calculation with all the electrons."}, "notes": ["Sites are numbered by element in the order of the structure's list, and are given only where an element's atoms differ by 0.05 e or more.", "A Bader charge is not an oxidation state: in a salt it's usually smaller, and in an alloy it also counts how the atoms share the space.", "Our own script averages the atoms' charges, and gives any maximum of the density on a bond between two like atoms of a non-metal or metalloid to those atoms.", "Electrons between the atoms, as in an electride, count as an atom's unless the density has a maximum there."], "structure": {"cell": {"a": 4.467, "b": 5.548, "c": 13.313}, "sites": [["Ti", "4i", 0, 0, 0.1899], ["Pd", "4g", 0, 0.2505, 0], ["Pd", "4j", 0.5, 0, 0.3078], ["Pd", "8l", 0, 0.2581, 0.3683], ["P", "2c", 0.5, 0.5, 0]], "relaxed_in": "r²SCAN", "starting_structure": "a calculated one from the Alexandria database"}, "values": {"mean_charges_e": {"Ti": 1.59, "Pd": -0.41, "P": 0.1}, "charges_of_unlike_sites_e": {"Pd1": -0.24, "Pd2": -0.53, "Pd3": -0.43}, "mean_basin_volumes_Å3": {"Ti": 9.7, "Pd": 16.7, "P": 12.1}}, "ground_state": {"method": "r²SCAN", "program": "our DFT code", "energy_above_hull_meV_per_atom": 41, "magnetic_order": "none"}, "run_times": {"this_property": ["Our DFT code, r²SCAN single point with Bader charges (11 atoms, 540 k-points): 28 s on 4 vCPUs (AMD EPYC)."]}}